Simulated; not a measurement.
{"formula": "Pt4AlSi", "space_group": "P4/mmm", "property": "relaxed structure and formation energy", "method": {"name": "r²SCAN", "program": "our DFT code", "known_error": "On alloys and other crystals with few anions or none in our tests, it missed measured formation enthalpies by 0.05 eV per atom and volumes by 1.5% on average. Its competing phases and elements may have used one too. Put on one zero, their energies agreed within 0.13 meV per atom in nine of ten, but about one magnetic run in fifty ended in another state."}, "notes": ["A learned potential took the relaxation's first steps, and DFT finished it. No distortion of lower symmetry was looked for, except any that an order of spins or orbitals brings, so the crystal may be unstable against one.", "The values with spin–orbit coupling rest on a further run, with no atom moved. All the others leave it out. In our tests on six compounds, our DFT code and VASP differed by 0.01 eV per atom on average in the coupling's effect on the formation energy.", "The hull is built from a list of measured and predicted phases of these elements, in the same method. Most of those were relaxed by a learned potential and then loosely by DFT, which in a few left the potential's cell as it was.", "In our tests the cohesive energies of 22 transition metals missed by 0.4 eV per atom on average, and a compound carries its elements' errors in proportion.", "The states at the Fermi level are averaged over about 0.1 eV.", "The formation energy is relative to fcc Pt, fcc Al and diamond Si.", "Our list of phases has no other structure of this formula, so none was compared."], "values": {"formation_energy_eV_per_atom": -0.861, "energy_above_hull_meV_per_atom": 0, "cohesive_energy_eV_per_atom": 6.02, "band_gap_eV": 0.0, "states_at_fermi_level_per_eV_per_atom": 0.14, "unenhanced_sommerfeld_coefficient_mJ_per_K2_per_mol_of_atoms": 0.32, "density_g_per_cm3": 14.78, "volume_Å3_per_atom": 15.64, "magnetic_order": "none", "formation_energy_with_spin_orbit_eV_per_atom": -0.821, "band_gap_with_spin_orbit_eV": 0.0, "states_at_fermi_level_with_spin_orbit_per_eV_per_atom": 0.14, "dimensions_of_bonding": 3, "is_polar": false, "nearest_neighbours_Å": {"Pt–Si": 2.46, "Pt–Al": 2.5}, "neighbours": {"Pt": "2 Si at 2.46 Å, 2 Al at 2.50 Å and 6 Pt (1 at 2.81, 4 at 2.86 and 1 at 2.93 Å)", "Al": "8 Pt at 2.50 Å [cube]", "Si": "8 Pt at 2.46 Å [cube]"}, "lowest_mixture_of_other_formulas": [{"formula": "Pt2Al", "space_group": "Pmma", "share_of_atoms": 0.5, "formation_energy_eV_per_atom": -0.906, "structure_is_from": "the Materials Project"}, {"formula": "Pt2Si", "space_group": "I4/mmm", "share_of_atoms": 0.5, "formation_energy_eV_per_atom": -0.769, "structure_is_from": "the Materials Project"}], "energy_above_that_mixture_meV_per_atom": -23}, "structure": {"cell": {"a": 4.045, "c": 5.736}, "sites": [["Pt", "4i", 0, 0.5, 0.2553], ["Al", "1a", 0, 0, 0], ["Si", "1d", 0.5, 0.5, 0.5]], "relaxed_in": "r²SCAN", "before_relaxation": {"source": "a guess, made by putting other elements into another crystal's structure, and relaxing or resizing it with learned potentials", "space_group": "P4/mmm", "cell": {"a": 4.05, "c": 5.745}, "sites": [["Pt", "4i", 0, 0.5, 0.2559], ["Al", "1a", 0, 0, 0], ["Si", "1d", 0.5, 0.5, 0.5]]}}, "notes_on_the_results": {"notes": ["The relaxed crystal is itself among the listed phases, one built by analogy with a form of Pt₄GeSi.", "No lower state came from starting with parallel spins."]}, "run_times": {"relaxation_and_ground_state": ["The learned potential PET-MAD, first guess at the structure, which DFT may not use (6 atoms): 13 s on 4 vCPUs (Intel Xeon).", "Our DFT code, r²SCAN single point, 5 runs (6 atoms): from 8 s (360 k-points, light settings) to 12 s (864 k-points) on 4 vCPUs, summing to 50 s.", "Our DFT code, r²SCAN relaxation (6 atoms, 392 k-points, 5 steps): 15 s on 4 vCPUs (AMD EPYC).", "Our DFT code, r²SCAN single point with band energies (6 atoms, 490 k-points, bands at 205 k-points): 14 s on 4 vCPUs (AMD EPYC).", "Our DFT code, r²SCAN single point with density of states (6 atoms, 245 k-points, 1,960-point k-mesh for the density of states): 10 s on 4 vCPUs (AMD EPYC).", "Our DFT code, r²SCAN+SOC single point with density of states (6 atoms, 245 k-points, 1,960-point k-mesh for the density of states): 19 s on 16 vCPUs (AMD EPYC).", "Together these used 12 vCPU-minutes."]}}